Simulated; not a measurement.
{"formula": "Sc2Zn16Al", "space_group": "R3m", "property": "plasma frequency and Fermi velocity", "method": {"name": "r²SCAN", "program": "The DFT code and BoltzTraP2 26.3.1", "known_error": "In our tests on 28 metals, its plasma frequencies missed the measured ones by 13% in the median and were mostly too high, most of all in the magnets Fe and FeSn, at 1.7 and 2.6 times the measured."}, "notes": ["BoltzTraP2 interpolated the bands from 1794 irreducible k-points. The sums over the Fermi surface are at 300 K, without spin–orbit coupling. The plasma frequency is Drude's, unscreened. All electrons are taken to have one mean free path λ, which isn't calculated. Correlations that make electrons heavier are left out."], "values": {"plasma_frequency_eV": 4.14, "rms_fermi_velocity_1e5_m_per_s": 6.92, "resistivity_times_mean_free_path_1e-16_ohm_m2": 21.0, "lowest_plasma_frequency_eV": 3.98, "highest_plasma_frequency_eV": 4.44, "resistivity_times_mean_free_path_along_best_axis_1e-16_ohm_m2": 18.8, "resistivity_times_mean_free_path_along_worst_axis_1e-16_ohm_m2": 22.3}, "structure": {"cell": {"a": 8.756, "c": 12.855}, "sites": [["Sc", "3a", 0, 0, 0], ["Sc", "3a", 0, 0, 0.3345], ["Zn", "3a", 0, 0, 0.5646], ["Zn", "9b", 0.1608, 0.8392, 0.1539], ["Zn", "9b", 0.1653, 0.8347, 0.501], ["Zn", "9b", 0.1719, 0.8281, 0.8487], ["Zn", "18c", -0.0001, 0.3037, 0.6676], ["Al", "3a", 0, 0, 0.7651]], "relaxed_in": "r²SCAN", "starting_structure": "a calculated one from the Alexandria database"}, "ground_state": {"method": "r²SCAN", "program": "dft", "energy_above_hull_meV_per_atom": 1, "magnetic_order": "none"}, "notes_on_the_results": {"notes": ["The plasma frequency is 3.98 eV in the ab plane and 4.44 along c, with a root mean square of 4.14. On their own k-mesh, these sums have 0.21 states per eV and atom at the Fermi level.", "The resistivity times λ is 22.3 × 10⁻¹⁶ Ω m² in the ab plane and 18.8 along c, with a harmonic mean of 21.0."]}, "run_times": {"this_property": ["r²SCAN single point with band energies, 9 runs (19 atoms, 175 k-points): from 14 s (bands at 44 k-points) to 4.4 min (bands at 1,794 k-points) on 16 vCPUs (AMD EPYC), summing to 11 min.", "BoltzTraP2, band interpolation and Boltzmann transport, 5 runs (19 atoms): from 6 s (5 bands, 44 irreducible k-points) to 35 s (6 bands, 1,794 irreducible k-points) on 4 vCPUs (AMD EPYC), summing to 62 s.", "Together these used 3.1 vCPU-hours."]}}